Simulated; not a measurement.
{"formula": "BaSrYNbO6", "space_group": "F-43m", "property": "orbital make-up of the electronic states", "method": {"name": "r²SCAN, with Löwdin's projections of the states", "program": "our DFT code", "known_error": "In our tests on 61 crystals, our DFT code and VASP agreed within 0.05 eV on a centre and 1 point on a share nine times in ten, but another choice of orbitals often changes a share by 10 to 60% of itself, and typically moves a centre by 0.1 eV, or by 0.3 for an early metal's d and 0.7 for a metal's p."}, "notes": ["Our DFT code projects the states on free atoms' orbitals, made orthogonal by Löwdin's method, and our own script averages over energy, so counts and shares are approximate.", "A shell's centre is the mean energy of the middle 80% of its filled states, over all its element's atoms, and its marks are the means around their 10% and 90% points. Its count includes its share of the bonds, so a formally empty shell has one too.", "What a shell has below the lowest energy that is counted, as in the 2s bands of N, O and F, is left out, so its count can be short.", "Energies are from the valence-band top, and states are counted down to −12 eV, or −17 for Ba 5p. A shell may have gaps between its marks, so its centre is a mean and needn't be a level. Weight in a distant band can pull a mark far out, and the centre too.", "The shares of the highest filled and the lowest empty state are means over any states that are degenerate with them. Those within 0.3 eV can differ, since a flatter band nearby can outweigh that state.", "The rest of the states lies in shells that aren't named, such as most elements' outer s, or in no orbital, as between the atoms. Most metals' empty p shells aren't projected on, so their neighbours' counts and shares take in part of that weight.", "The empty d shells of Ba and Sr are projected on for the shares, and not for the counts.", "The d shells of Ba, Sr and Y are wide enough to take in part of the neighbours' states, so their weight in the filled states can be too high.", "These states are calculated without spin–orbit coupling, which would split Ba 5p.", "The remaining notes are on the crystal's structure and ground state.", "In a wide-gap oxide of Ti, V, Nb, Ta, Mo or W, the gap in r²SCAN is typically 0 to 15% below the measured edge of absorption, by our tests."], "structure": {"cell": {"a": 8.404}, "sites": [["Ba", "4a", 0, 0, 0], ["Sr", "4b", 0.5, 0.5, 0.5], ["Y", "4c", 0.25, 0.25, 0.25], ["Nb", "4d", 0.75, 0.75, 0.75], ["O", "24g", 0.5136, 0.25, 0.25]], "relaxed_in": "r²SCAN", "starting_structure": "a calculated one from the Materials Project"}, "values": {"filled_shells": {"Ba 5p": {"electrons_per_atom": 5.9, "centre_eV": -10.76, "lower_mark_eV": -10.9, "upper_mark_eV": -10.0}, "Y 4d": {"electrons_per_atom": 1.3, "centre_eV": -2.43, "lower_mark_eV": -4.3, "upper_mark_eV": -1.0}, "Nb 4d": {"electrons_per_atom": 2.5, "centre_eV": -3.36, "lower_mark_eV": -3.9, "upper_mark_eV": -2.7}, "O 2p": {"electrons_per_atom": 5.1, "centre_eV": -1.74, "lower_mark_eV": -3.5, "upper_mark_eV": -0.4}}, "shares_within_0.3_eV_of_the_valence_band_top_percent": {"O 2p": 97, "Sr 4d": 1, "Ba 5d": 1, "the rest": 1}, "shares_within_0.3_eV_of_the_conduction_band_bottom_percent": {"Nb 4d": 61, "Y 4d": 21, "O 2p": 8, "Ba 5d": 4, "Sr 4d": 3, "the rest": 3}, "shares_of_the_highest_filled_state_percent": {"O 2p": 99, "the rest": 1}, "shares_of_the_lowest_empty_state_percent": {"Nb 4d": 55, "Y 4d": 26, "O 2p": 8, "Ba 5d": 5, "Sr 4d": 4, "the rest": 2}}, "ground_state": {"method": "r²SCAN", "program": "our DFT code", "energy_above_hull_meV_per_atom": 38, "magnetic_order": "none"}, "notes_on_the_results": {"notes": ["The highest energy at which Ba 5p holds most of the states is −10.55 eV, and the next band begins 6.45 eV above that.", "The remaining notes are on the crystal's structure and ground state.", "Another structure of this formula, one from the Materials Project in space group P-1, lies 25 meV per atom below the crystal."]}, "run_times": {"this_property": ["Our DFT code, r²SCAN single point with density of states, 2 runs (10 atoms, 5×5×5 k-mesh, 12×12×12 k-mesh for the density of states): 9 s each on 16 vCPUs (AMD EPYC).", "Of these, the runs added for the analysis of the shells (methods run: r²SCAN) used 2.4 vCPU-minutes.", "Of these, the runs added for the analysis of the band edges (methods run: r²SCAN) used 2.4 vCPU-minutes.", "A calculation may also rest on runs that weren't added for it."]}}